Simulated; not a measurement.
{"formula": "Gd3Co3Ga", "space_group": "Cmcm", "property": "plasma frequency and Fermi velocity", "method": {"name": "r²SCAN", "program": "The DFT code and BoltzTraP2 26.3.1", "known_error": "In our tests on 28 metals, its plasma frequencies missed the measured ones by 13% in the median and were mostly too high, most of all in the magnets Fe and FeSn, at 1.7 and 2.6 times the measured."}, "notes": ["BoltzTraP2 interpolated the bands from 949 irreducible k-points. The sums over the Fermi surface are at 300 K, without spin–orbit coupling. The plasma frequency is Drude's, unscreened. All electrons are taken to have one mean free path λ, which isn't calculated. Correlations that make electrons heavier are left out.", "These are the figures of the magnetic order that is given, and can change much with that order.", "The remaining notes are on the crystal's structure and ground state.", "r²SCAN puts the magnetic metals Cr, Fe and Co too low in energy beside many of their compounds, so one that has been made can seem unstable, most of all where that element is among its competing phases.", "r²SCAN can give a metal moments that are too large, or that the real one lacks, and can choose the wrong order."], "values": {"plasma_frequency_eV": 2.65, "rms_fermi_velocity_1e5_m_per_s": 2.82, "resistivity_times_mean_free_path_1e-16_ohm_m2": 22.0, "lowest_plasma_frequency_eV": 2.25, "highest_plasma_frequency_eV": 3.31, "resistivity_times_mean_free_path_along_best_axis_1e-16_ohm_m2": 14.7, "resistivity_times_mean_free_path_along_worst_axis_1e-16_ohm_m2": 29.6, "spin_polarisation_of_current_percent": -26}, "structure": {"cell": {"a": 4.287, "b": 10.23, "c": 12.595}, "sites": [["Gd", "4c", 0, -0.0143, 0.25], ["Gd", "8f", 0, 0.2737, 0.1058], ["Co", "4c", 0, 0.6683, 0.25], ["Co", "8f", 0, 0.434, 0.5857], ["Ga", "4a", 0, 0, 0]], "relaxed_in": "r²SCAN", "starting_structure": "a calculated one from the Open Quantum Materials Database"}, "ground_state": {"method": "r²SCAN", "program": "dft", "energy_above_hull_meV_per_atom": 52, "magnetic_order": "ferrimagnetic"}, "notes_on_the_results": {"notes": ["The plasma frequency is 3.31 eV along a, 2.26 along c and 2.25 along b, with a root mean square of 2.65.", "The resistivity times λ is 14.7 × 10⁻¹⁶ Ω m² along a, 29.0 along b and 29.6 along c, with a harmonic mean of 22.0.", "The mean plasma frequency is 1.61 eV for the majority spin and 2.10 eV for the minority spin, which add in squares. In these sums the two spins have 0.36 and 0.31 states per eV and atom, with root-mean-square velocities of 2.34 and 3.30 × 10⁵ m/s. With one relaxation time, the current's spin polarisation is 26%, in favour of the minority spin."]}, "run_times": {"this_property": ["r²SCAN single point with band energies, 14 runs (14 atoms, 324 k-points, spin-polarised): from 42 s (bands at 60 k-points) to 85 s (bands at 237 k-points) on 16 vCPUs (AMD EPYC), summing to 16 min.", "BoltzTraP2, band interpolation and Boltzmann transport, 4 runs (14 atoms): from 6 s (18 bands, 60 irreducible k-points) to 16 s (20 bands, 949 irreducible k-points) on 4 vCPUs (AMD EPYC), summing to 40 s.", "Together these used 4.3 vCPU-hours."]}}